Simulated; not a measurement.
{"formula": "K2PbThS4", "space_group": "P2/m", "property": "relaxed structure and formation energy", "method": {"name": "r²SCAN+rVV10", "program": "our DFT code"}, "notes": ["A learned potential took the relaxation's first steps, and DFT finished it. No distortion of lower symmetry was looked for, except any that an order of spins or orbitals brings, so the crystal may be unstable against one.", "The values with spin–orbit coupling rest on a further run, with no atom moved. All the others leave it out. In our tests on ThN and ThTe, the coupling raised the formation energy by 0.01 eV per atom in our DFT code, but by 0.06 and 0.03 in VASP.", "The hull is built from a list of measured and predicted phases of these elements, in the same method. Most of those were relaxed by a learned potential and then loosely by DFT, which in a few left the potential's cell as it was.", "In our tests the cohesive energies of Th to Cm missed by up to 1 eV per atom.", "Without spin–orbit coupling, which lowers free atoms of Tl, Pb, Bi and Po, the cohesive energy is too high.", "A label such as K1 counts that element's sites, in the structure's order.", "The formation energy is relative to bcc K, fcc Pb, fcc Th and orthorhombic S₈.", "Our list of phases has no other structure of this formula, so none was compared.", "Thorium has no stable isotope, so this crystal is radioactive.", "The gap in r²SCAN+rVV10 is typically 20 to 30% too narrow, by our tests."], "values": {"formation_energy_eV_per_atom": -1.653, "energy_above_hull_meV_per_atom": 4, "cohesive_energy_eV_per_atom": 4.6, "band_gap_eV": 2.12, "gap_is_direct": false, "least_direct_gap_eV": 2.41, "density_g_per_cm3": 4.77, "volume_Å3_per_atom": 28.12, "magnetic_order": "none", "formation_energy_with_spin_orbit_eV_per_atom": -1.62, "band_gap_with_spin_orbit_eV": 2.09, "least_direct_gap_with_spin_orbit_eV": 2.38, "dimensions_of_bonding": 3, "is_polar": false, "nearest_neighbours_Å": {"Th–S": 2.76, "Pb–S": 2.97, "K–S": 3.13}, "neighbours": {"K1": "6 S (4 at 3.27 and 2 at 3.32 Å) [KS₆ octahedron, angles 80 to 100°]", "K2": "6 S (2 at 3.13 and 4 at 3.15 Å) [KS₆ octahedron, angles 79 to 101°]", "Pb": "6 S at 2.97 Å [PbS₆ octahedron, angles 82 to 98°]", "Th": "6 S (2 at 2.76 and 4 at 2.84 Å) [ThS₆ octahedron, angles 84 to 96°]", "S1": "1 Th at 2.76 Å, 2 Pb at 2.97 Å and 3 K (2 at 3.15 and 1 at 3.32 Å)", "S2": "2 Th at 2.84 Å, 1 Pb at 2.97 Å and 3 K (1 at 3.13 and 2 at 3.27 Å)"}, "lowest_mixture_of_other_formulas": [{"formula": "K2ThS3", "space_group": "C2/m", "share_of_atoms": 0.75, "formation_energy_eV_per_atom": -1.986, "structure_is_from": "Alexandria"}, {"formula": "PbS", "space_group": "Fm-3m", "share_of_atoms": 0.25, "formation_energy_eV_per_atom": -0.671, "structure_is_from": "the Materials Project"}], "energy_above_that_mixture_meV_per_atom": 4}, "structure": {"cell": {"a": 7.36, "b": 4.226, "c": 7.616, "beta": 108.26}, "sites": [["K", "1a", 0, 0, 0], ["K", "1e", 0.5, 0.5, 0], ["Pb", "1f", 0, 0.5, 0.5], ["Th", "1g", 0.5, 0, 0.5], ["S", "2m", 0.2592, 0, 0.714], ["S", "2n", 0.2786, 0.5, 0.2896]], "relaxed_in": "r²SCAN+rVV10", "before_relaxation": {"source": "a calculated one from the Alexandria database", "space_group": "P2/m", "cell": {"a": 7.424, "b": 4.261, "c": 7.729, "beta": 108.15}, "sites": [["K", "1a", 0, 0, 0], ["K", "1e", 0.5, 0.5, 0], ["Pb", "1f", 0, 0.5, 0.5], ["Th", "1g", 0.5, 0, 0.5], ["S", "2m", 0.2606, 0, 0.711], ["S", "2n", 0.2816, 0.5, 0.2935]]}}, "notes_on_the_results": {"notes": ["Through its 6 S, Pb shares edges with 2 Pb and 4 Th. Through its 6 S, Th shares edges with 4 Pb and 2 Th. That count leaves out K.", "No moments survive from a start with parallel spins.", "The band gap is indirect, from the zone-boundary point k = (0.5, 0, 0) to Γ. The least direct gap lies at the zone-boundary point k = (0.5, 0, −0.5). Here k is in the reciprocal axes of the conventional cell."], "on_the_method": {"known_error": "On compounds with a large volume per atom in our tests, it missed measured formation enthalpies by 0.06 eV per atom and volumes by 1.7% on average. Its competing phases and elements may have used any of our builds. Put on one zero, their energies agreed within 0.13 meV per atom in nine of ten, but about one magnetic run in fifty ended in another state."}}, "run_times": {"relaxation_and_ground_state": ["The learned potential PET-MAD, first guess at the structure, which DFT may not use (8 atoms): 12 s on 4 vCPUs (Intel Xeon).", "Our DFT code, r²SCAN+rVV10 single point, 2 runs (8 atoms): 7 s (32 k-points) and 18 s (48 k-points, spin-polarised) on 4 vCPUs (Intel Xeon).", "Our DFT code, r²SCAN+rVV10 relaxation (8 atoms, 48 k-points, 6 steps): 17 s on 4 vCPUs (Intel Xeon).", "Our DFT code, r²SCAN+rVV10 relaxation (8 atoms, 168 k-points, 2 steps): 10 s on 16 vCPUs (Intel Xeon).", "Our DFT code, r²SCAN+rVV10 single point with band energies (8 atoms, 48 k-points, bands at 109 k-points): 19 s on 16 vCPUs (Intel Xeon).", "Our DFT code, r²SCAN+rVV10 single point with band energies (8 atoms, 48 k-points, bands at 53 k-points): 16 s on 4 vCPUs (Intel Xeon).", "Our DFT code, r²SCAN+rVV10+SOC single point with band energies (8 atoms, 32 k-points, bands at 12 k-points): 13 s on 16 vCPUs (Intel Xeon).", "Together these used 16 vCPU-minutes."]}}